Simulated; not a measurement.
{"formula": "NbMo3Fe8", "space_group": "P3m1", "property": "orbital make-up of the electronic states", "method": {"name": "r²SCAN, with Löwdin's projections of the states", "program": "our DFT code", "known_error": "In our tests on 61 crystals, our DFT code and VASP agreed within 0.05 eV on a centre and 1 point on a share nine times in ten, but another choice of orbitals often changes a share by 10 to 60% of itself, and typically moves a centre by 0.1 eV, or by 0.3 for an early metal's d and 0.7 for a metal's p."}, "notes": ["Our DFT code projects the states on free atoms' orbitals, made orthogonal by Löwdin's method, and our own script averages over energy, so counts and shares are approximate.", "A shell's centre is the mean energy of the middle 80% of its filled states, over all its element's atoms, and its marks are the means around their 10% and 90% points. Its count includes its share of the bonds, so a formally empty shell has one too.", "Energies are from the Fermi level, and states are counted down to −12 eV, or −17 for Nb 4d and Mo 4d. A shell may have gaps between its marks, so its centre is a mean and needn't be a level. Weight in a distant band can pull a mark far out, and the centre too.", "Densities of states are of both spins, and are converged to about 5%, except beside narrow peaks and in dips. Those at the Fermi level are averaged over about 0.1 eV, so beside a steep edge they take in its tail.", "The rest of the states lies in shells that aren't named, such as most elements' outer s, or in no orbital, as between the atoms. Most metals' empty p shells aren't projected on, so their neighbours' counts and shares take in part of that weight.", "The remaining notes are on the crystal's structure and ground state.", "r²SCAN puts the magnetic metals Cr, Fe and Co too low in energy beside many of their compounds, so one that has been made can seem unstable, most of all where that element is among its competing phases.", "r²SCAN can give a metal moments that are too large, or that the real one lacks, and can choose the wrong order."], "values": {"filled_shells": {"Nb 4d": {"electrons_per_atom": 4.3, "centre_eV": -2.36, "lower_mark_eV": -4.7, "upper_mark_eV": -0.5}, "Mo 4d": {"electrons_per_atom": 5.4, "centre_eV": -2.27, "lower_mark_eV": -4.6, "upper_mark_eV": -0.5}, "Fe 3d": {"electrons_per_atom": 6.7, "centre_eV": -2.72, "lower_mark_eV": -4.7, "upper_mark_eV": -0.9}}, "states_at_the_fermi_level_per_eV_per_atom": 0.6, "mean_states_per_eV_per_atom_in_ranges_from_the_fermi_level": {"−1.5 to 0 eV": 1.21, "−0.3 to 0 eV": 0.6, "0 to 0.3 eV": 0.75, "0 to 1.5 eV": 0.8}, "shares_at_the_fermi_level_percent": {"Fe 3d": 52, "Mo 4d": 29, "Nb 4d": 10, "the rest": 9}, "states_at_the_fermi_level_per_eV_per_atom_of_its_element": {"Nb 4d": 0.7, "Mo 4d": 0.69, "Fe 3d": 0.46}}, "structure": {"cell": {"a": 4.825, "c": 7.876}, "sites": [["Nb", "1a", 0, 0, 0], ["Mo", "1a", 0, 0, 0.3844], ["Mo", "1b", "1/3", "2/3", 0.4991], ["Mo", "1b", "1/3", "2/3", 0.8741], ["Fe", "1c", "2/3", "1/3", 0.4387], ["Fe", "1c", "2/3", "1/3", 0.938], ["Fe", "3d", 0.4972, 0.5028, 0.1905], ["Fe", "3d", 0.8358, 0.1642, 0.6875]], "relaxed_in": "r²SCAN", "starting_structure": "a calculated one from the Alexandria database"}, "ground_state": {"method": "r²SCAN", "program": "our DFT code", "energy_above_hull_meV_per_atom": 120, "magnetic_order": "ferromagnetic"}, "notes_on_the_results": {"notes": ["Within 1.5 eV of the Fermi level the density of states, per eV and atom and averaged over about 0.1 eV, is highest (1.85) at −1.25 eV. Within 1.5 eV of the Fermi level it is lowest (0.46) at +1.35 eV."]}, "run_times": {"this_property": ["Our DFT code, r²SCAN single point with density of states (12 atoms, 405 k-points, 2,304-point k-mesh for the density of states, spin-polarised): 1.9 min on 16 vCPUs (AMD EPYC)."]}}